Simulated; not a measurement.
{"material": "amorphous SiO₂/largely crystalline HfO₂ with an oxide layer of 75% Y and 25% Rb", "family": "dipole layers between amorphous silica and largely crystalline hafnia", "design": {"dopant": "Y", "codopant": "Rb", "share": 25}, "added_cations_1e14_per_cm2": {"Rb": 1.81, "Y": 5.44}, "method": "Learned potentials made this structure. NEP89 quenched the two films, and PET-MAD relaxed them, and then, with every mass set to 25 u, melted the middle of the stack at 5000 K, held it at 3200 K for 4.5 ps, cooled it to 1400 K in 9 ps and then to 100 K, and relaxed it. r²SCAN at 500 eV (PAW, Γ point, dipole correction) then relaxed it for up to 12 steps, towards 0.12 eV/Å. Atoms tagged 0 stayed where the potentials put them, and those tagged 2 moved as one body. The undoped stacks' and crystalline oxides' values were calculated beforehand in the DFT code, with the same PAW files. A threshold shift is the vacuum step of a blank, which is the same stack with a layer of HfO₂, less this stack's.", "check_against_measurements": "This method missed its check: for six elements, differences between mean shifts were 0.32 V off, where 0.25 was allowed and predicting no change gives 0.44. That supports a large change's direction, and not its size. The other quantities are unchecked. No measured shift was compared for Rb. Measured with Y alone, in other stacks: −0.14 V for 0.1 nm of its oxide, and −0.22 V for 0.7 nm (Zheng et al., IEEE Transactions on Electron Devices, 2022).", "limits": "There is no silicon channel, gate metal or fixed charge, and the layer was put at the interface by hand. The potentials have no explicit long-range electrostatics. PET-MAD's energies favour large dipoles more than r²SCAN's do, so it probably exaggerates differences between layers. The slab's free faces can set its gap. The melt's height is fixed by an assumed volume for each oxide, which the added thickness mostly repeats.", "note": "This is one small glass. Its step scatters from glass to glass by 0.6 to 1.2 V, depending on the layer, so only the mean of many is a prediction. A state's shares are as the DFT code divides it among the atoms, and another division would give other shares.", "zero_of_the_shifts": "The blank only adds HfO₂ to HfO₂, which should shift nothing, yet its vacuum step lies 0.26 ± 0.05 V from that of the stack with no layer, for an unknown cause. So the zero of these shifts is unsure by about that much, and those from the blank were mostly more negative than the measured ones.", "threshold_shift_of_all_cells_V": {"mean": -1.014, "standard_error": 0.09, "cells": 125, "mean_from_the_stack_with_no_layer": -0.749}, "r2SCAN": {"vacuum_step_hafnia_less_silica_eV": 0.21, "slab_gap_eV": 3.751, "highest_filled_state_shares": {"O": 0.93, "Si": 0.0, "Hf": 0.03, "Y": 0.02, "Rb": 0.01}, "lowest_empty_state_shares": {"O": 0.68, "Si": 0.28, "Hf": 0.0, "Y": 0.02, "Rb": 0.02}, "threshold_shift_V": -2.0, "largest_force_left_eV_per_angstrom": 0.078, "dopants": {"Rb": {"effective_coordination_number": 5.66, "oxygen_bond_angstrom": 2.974, "share_of_its_oxygens_on_Si": 0.5, "share_of_its_oxygens_on_Hf": 0.5}, "Y": {"effective_coordination_number": 5.14, "oxygen_bond_angstrom": 2.251, "share_of_its_oxygens_on_Si": 0.21, "share_of_its_oxygens_on_Hf": 0.75}}, "Si_O_Si_bridges": 45, "oxygens_on_one_Si": 6, "O_O_bonds": 0}, "structure_from_the_learned_potentials": {"cell_angstrom": [10.5, 10.5, 29.0], "elements": "O O Si O Si O Si O O O O Si O Si O O Si O O O O O O Si O O O O Si O O O Si Si Si O O Si O O Si O Si O O Si Si O O Si O Si Si O Si Si O O O O O O O O O O O Si O O Si Si Hf O O Hf O Hf Hf O O O O O O Hf O Hf O O O O O Hf Hf O Hf Hf O O Hf Hf O O Hf Hf Hf O O Hf O Hf O O O O O O Hf Hf O O O Hf O Hf O O O O O O O O O O O O Hf O O O Hf Hf Y Y Rb O Y O O Y O O O Rb O O Y Y O O", "tags": "111000110001001010101111110011110111101001001100010100001011100110110101222222112212222211212222122111211211212111222212121211211121111121121121111111111111111111", "positions_angstrom": [[6.524, 2.283, 10.114], [3.297, 5.932, 9.706], [0.575, 6.297, 10.771], [10.055, 2.446, 8.864], [4.059, 4.326, 5.914], [10.076, 6.903, 7.706], [3.405, 6.498, 11.232], [7.994, 0.999, 12.668], [9.13, 8.247, 5.827], [6.52, 6.773, 7.669], [8.006, 0.011, 5.759], [4.634, 9.092, 10.5], [5.602, 4.932, 5.848], [1.937, 6.441, 5.606], [1.067, 7.406, 9.676], [5.473, 0.71, 6.497], [6.31, 5.59, 12.012], [7.048, 4.171, 7.901], [7.093, 7.017, 11.955], [9.766, 10.467, 7.612], [8.891, 0.466, 10.093], [5.6, 8.024, 9.79], [3.705, 9.725, 9.344], [3.085, 0.722, 9.299], [4.81, 3.949, 9.429], [9.761, 6.844, 11.555], [3.003, 5.303, 5.068], [2.064, 6.485, 7.231], [8.91, 0.166, 11.68], [5.249, 2.11, 12.516], [2.082, 3.548, 9.277], [4.626, 5.683, 11.979], [3.913, 1.186, 6.341], [8.379, 7.657, 11.214], [6.402, 3.792, 9.448], [5.486, 10.321, 11.211], [1.876, 6.172, 11.789], [9.46, 9.825, 6.122], [6.875, 4.815, 10.663], [7.665, 1.368, 7.954], [1.809, 9.397, 5.864], [8.139, 7.749, 9.612], [6.841, 5.403, 6.846], [6.835, 9.361, 7.873], [8.538, 9.096, 11.897], [0.559, 3.351, 9.826], [6.793, 7.977, 8.728], [0.389, 10.054, 5.338], [3.007, 0.001, 5.631], [2.742, 1.067, 14.304], [3.948, 2.685, 5.622], [3.386, 4.485, 8.964], [1.074, 7.456, 8.067], [0.328, 6.162, 5.301], [9.141, 1.09, 8.628], [9.542, 6.713, 6.179], [2.373, 1.089, 12.692], [3.537, 4.511, 7.395], [3.978, 1.662, 10.234], [1.388, 0.942, 15.206], [0.082, 4.886, 10.112], [3.166, 1.264, 7.786], [1.465, 8.93, 7.426], [0.628, 2.657, 11.309], [3.714, 8.096, 11.423], [2.218, 7.992, 5.102], [10.489, 0.255, 12.136], [5.367, 1.531, 11.044], [8.254, 5.712, 6.066], [1.649, 0.653, 10.071], [6.946, 0.243, 7.003], [1.215, 1.145, 11.578], [9.858, 8.783, 23.494], [2.854, 2.286, 21.926], [8.103, 4.69, 23.921], [8.106, 0.876, 22.406], [9.852, 2.288, 21.923], [4.605, 0.876, 22.409], [4.542, 4.922, 18.379], [8.042, 6.417, 20.228], [2.854, 7.534, 21.909], [1.106, 9.928, 23.926], [1.156, 3.51, 19.951], [8.109, 9.932, 23.927], [9.856, 5.006, 22.107], [6.356, 8.785, 23.498], [6.354, 10.261, 22.117], [1.107, 6.122, 22.389], [4.573, 6.255, 20.228], [7.629, 8.845, 19.245], [4.602, 9.931, 23.932], [8.154, 1.476, 20.208], [9.861, 7.534, 21.907], [2.856, 3.539, 23.507], [6.355, 3.542, 23.502], [8.103, 2.246, 23.878], [2.787, 2.372, 19.755], [9.854, 3.54, 23.505], [9.857, 10.26, 22.111], [7.675, 0.645, 15.901], [4.544, 10.303, 18.598], [8.171, 5.299, 18.359], [4.607, 2.244, 23.883], [4.702, 8.84, 19.981], [6.228, 7.534, 19.834], [1.106, 0.875, 22.405], [10.084, 2.184, 19.718], [5.504, 9.313, 17.108], [1.105, 7.486, 23.865], [1.142, 9.976, 17.893], [1.106, 4.684, 23.923], [9.615, 8.023, 19.568], [6.155, 1.162, 18.197], [4.569, 1.044, 20.29], [6.356, 5.007, 22.101], [8.108, 7.492, 23.86], [6.351, 2.287, 21.922], [2.857, 5.004, 22.109], [2.801, 7.593, 19.744], [8.106, 6.125, 22.387], [7.96, 4.795, 16.439], [4.607, 4.688, 23.923], [9.623, 9.478, 17.974], [2.855, 8.783, 23.497], [1.174, 0.988, 20.304], [7.611, 9.628, 17.192], [1.101, 2.241, 23.88], [6.238, 6.407, 18.097], [2.906, 1.0, 18.083], [6.703, 3.858, 18.736], [6.358, 7.537, 21.908], [1.006, 8.782, 19.577], [2.992, 6.269, 18.181], [3.149, 2.58, 14.857], [1.22, 6.351, 20.265], [4.503, 6.794, 15.111], [4.609, 7.491, 23.86], [7.747, 8.175, 15.938], [6.254, 2.292, 19.873], [2.855, 10.259, 22.113], [5.169, 4.407, 16.509], [4.501, 3.527, 19.885], [4.606, 6.123, 22.388], [1.736, 2.478, 16.596], [1.007, 5.084, 18.39], [7.005, 2.729, 16.722], [9.284, 3.615, 13.921], [6.581, 5.042, 13.498], [6.511, 6.406, 15.736], [1.456, 8.937, 16.269], [3.922, 10.468, 14.591], [3.574, 8.528, 15.957], [9.756, 6.614, 18.208], [0.34, 1.512, 17.838], [6.144, 2.59, 14.858], [10.02, 9.133, 14.527], [2.857, 3.602, 17.974], [3.05, 8.973, 18.159], [4.702, 4.057, 14.375], [6.256, 0.725, 13.999], [0.708, 4.037, 16.366], [9.417, 3.861, 18.807]]}, "structure_after_r2SCAN": {"cell_angstrom": [10.5, 10.5, 29.0], "elements": "O O Si O Si O Si O O O O Si O Si O O Si O O O O O O Si O O O O Si O O O Si Si Si O O Si O O Si O Si O O Si Si O O Si O Si Si O Si Si O O O O O O O O O O O Si O O Si Si Hf O O Hf O Hf Hf O O O O O O Hf O Hf O O O O O Hf Hf O Hf Hf O O Hf Hf O O Hf Hf Hf O O Hf O Hf O O O O O O Hf Hf O O O Hf O Hf O O O O O O O O O O O O Hf O O O Hf Hf Y Y Rb O Y O O Y O O O Rb O O Y Y O O", "tags": "111000110001001010101111110011110111101001001100010100001011100110110101222222112212222211212222122111211211212111222212121211211121111121121121111111111111111111", "positions_angstrom": [[6.513, 2.246, 10.059], [3.288, 5.921, 9.677], [0.593, 6.277, 10.78], [10.055, 2.446, 8.864], [4.059, 4.326, 5.914], [10.076, 6.903, 7.706], [3.435, 6.465, 11.21], [8.042, 1.057, 12.518], [9.13, 8.247, 5.827], [6.52, 6.773, 7.669], [8.006, 0.011, 5.759], [4.635, 9.057, 10.476], [5.602, 4.932, 5.848], [1.937, 6.441, 5.606], [1.07, 7.381, 9.671], [5.473, 0.71, 6.497], [6.348, 5.505, 11.938], [7.048, 4.171, 7.901], [7.114, 6.945, 11.95], [9.766, 10.467, 7.612], [8.914, 0.386, 10.042], [5.597, 7.979, 9.78], [3.726, 9.674, 9.291], [3.085, 0.659, 9.266], [4.801, 3.914, 9.423], [9.784, 6.865, 11.543], [3.003, 5.303, 5.068], [2.064, 6.485, 7.231], [8.931, 0.12, 11.63], [5.235, 2.054, 12.452], [2.08, 3.533, 9.257], [4.68, 5.644, 11.875], [3.913, 1.186, 6.341], [8.371, 7.632, 11.211], [6.395, 3.758, 9.414], [5.509, 10.284, 11.153], [1.904, 6.154, 11.782], [9.46, 9.825, 6.122], [6.917, 4.8, 10.561], [7.665, 1.368, 7.954], [1.809, 9.397, 5.864], [8.14, 7.744, 9.607], [6.841, 5.403, 6.846], [6.835, 9.361, 7.873], [8.456, 9.081, 11.896], [0.581, 3.311, 9.846], [6.793, 7.977, 8.728], [0.389, 10.054, 5.338], [3.007, 0.001, 5.631], [2.925, 0.679, 14.102], [3.948, 2.685, 5.622], [3.384, 4.465, 8.963], [1.074, 7.456, 8.067], [0.328, 6.162, 5.301], [9.141, 1.09, 8.628], [9.542, 6.713, 6.179], [2.469, 0.799, 12.51], [3.537, 4.511, 7.395], [3.967, 1.607, 10.195], [1.608, 0.471, 15.028], [0.099, 4.838, 10.18], [3.166, 1.264, 7.786], [1.465, 8.93, 7.426], [0.711, 2.547, 11.292], [3.713, 8.07, 11.4], [2.218, 7.992, 5.102], [10.514, 0.131, 12.058], [5.365, 1.491, 10.993], [8.254, 5.712, 6.066], [1.622, 0.568, 9.96], [6.946, 0.243, 7.003], [1.249, 1.0, 11.498], [10.117, 8.372, 23.176], [3.113, 1.875, 21.607], [8.362, 4.279, 23.603], [8.365, 0.464, 22.088], [10.111, 1.877, 21.604], [4.864, 0.464, 22.091], [4.778, 4.526, 18.131], [8.307, 6.031, 19.908], [3.113, 7.122, 21.591], [1.365, 9.516, 23.608], [1.395, 3.108, 19.658], [8.368, 9.521, 23.609], [10.115, 4.595, 21.788], [6.615, 8.373, 23.18], [6.613, 9.849, 21.799], [1.366, 5.71, 22.071], [4.832, 5.855, 19.917], [7.873, 8.444, 18.899], [4.861, 9.52, 23.614], [8.405, 1.056, 19.886], [10.12, 7.123, 21.588], [3.115, 3.128, 23.189], [6.614, 3.131, 23.184], [8.362, 1.835, 23.56], [3.025, 1.964, 19.46], [10.113, 3.129, 23.186], [10.116, 9.849, 21.792], [7.867, 0.247, 15.577], [4.781, 9.911, 18.265], [8.424, 4.895, 18.079], [4.866, 1.833, 23.564], [4.954, 8.438, 19.637], [6.481, 7.143, 19.532], [1.365, 0.464, 22.086], [10.33, 1.78, 19.423], [5.729, 8.887, 16.766], [1.364, 7.074, 23.547], [1.374, 9.561, 17.526], [1.365, 4.273, 23.604], [9.86, 7.614, 19.235], [6.407, 0.748, 17.878], [4.814, 0.621, 19.967], [6.615, 4.596, 21.783], [8.367, 7.08, 23.542], [6.61, 1.875, 21.604], [3.116, 4.593, 21.79], [3.037, 7.205, 19.428], [8.365, 5.713, 22.069], [8.192, 4.421, 16.151], [4.866, 4.277, 23.605], [9.865, 9.049, 17.596], [3.114, 8.371, 23.179], [1.43, 0.582, 19.983], [7.846, 9.214, 16.858], [1.36, 1.83, 23.561], [6.492, 6.004, 17.816], [3.145, 0.616, 17.761], [6.971, 3.455, 18.483], [6.617, 7.126, 21.59], [1.234, 8.384, 19.223], [3.248, 5.896, 17.87], [3.32, 2.181, 14.671], [1.472, 5.962, 19.943], [4.689, 6.319, 14.828], [4.868, 7.079, 23.542], [7.983, 7.769, 15.605], [6.501, 1.864, 19.566], [3.114, 9.847, 21.795], [5.417, 4.034, 16.294], [4.75, 3.101, 19.588], [4.865, 5.712, 22.07], [1.936, 2.089, 16.352], [1.25, 4.687, 18.097], [7.291, 2.347, 16.469], [9.485, 3.446, 13.77], [6.686, 4.796, 13.323], [6.715, 6.011, 15.508], [1.698, 8.445, 15.943], [4.125, 10.094, 14.285], [3.792, 8.055, 15.682], [10.007, 6.203, 17.889], [0.545, 1.101, 17.549], [6.319, 2.257, 14.683], [10.268, 8.666, 14.246], [3.07, 3.224, 17.696], [3.274, 8.598, 17.85], [4.842, 3.72, 14.213], [6.381, 0.423, 13.822], [0.918, 3.646, 16.061], [9.665, 3.443, 18.481]]}, "run_times": ["melt and quench of 2 cells with the learned potential PET-MAD, 64 runs (162 atoms): 2,376 to 4,956 s each on 4 vCPUs (AMD EPYC, Intel Xeon).", "r²SCAN relaxation, 126 runs (162 atoms): 130 to 880 s each on 16 vCPUs (AMD EPYC, Intel Xeon).", "HSE06 single point, 4 runs (162 atoms): 788 to 1,684 s each on 16 vCPUs (Intel Xeon)."]}